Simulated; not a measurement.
{"formula": "Fr4FeSbCl12", "space_group": "P4/mmm", "property": "refractive index and optical absorption", "method": {"name": "r²SCAN+U+rVV10 by independent particles, moved to HSE06's gap, without excitons, local fields, phonons or spin–orbit coupling", "program": "dft", "known_error": "We have no test on magnets, and in our tests on 54 other crystals with direct gaps over 1.2 eV, it missed the refractive index measured below the gap by 3% on average."}, "notes": ["In a magnet one shift for all transitions is crude, and those within an ion's own shell, which colour many such crystals, are missing. If p, d or f levels of Sb form a band edge, spin–orbit coupling mixes them, which can brighten a weak or forbidden transition, though not one that parity forbids.", "The onsets share the error of HSE06's gap. In our tests on 44 magnetic insulators of 3d metals, HSE06 missed the measured gap, mostly an edge of absorption, by 0.7 eV on average, and was usually too wide.", "The remaining notes are on the crystal's structure and ground state.", "Nearly all the compounds of Fr from which the hull is built are copies of like elements' compounds, so a missing competing phase is likelier than usual.", "In our tests on five chlorides and bromides, the gap in r²SCAN with a U was up to 1.5 eV too narrow.", "r²SCAN+U+rVV10 can choose the wrong magnetic order, or give one to a crystal that really has none."], "structure": {"cell": {"a": 7.353, "c": 10.319}, "sites": [["Fr", "4i", 0, 0.5, 0.2294], ["Fe", "1a", 0, 0, 0], ["Sb", "1d", 0.5, 0.5, 0.5], ["Cl", "2g", 0, 0, 0.2352], ["Cl", "2h", 0.5, 0.5, 0.2679], ["Cl", "4j", 0.2321, 0.2321, 0], ["Cl", "4k", 0.2693, 0.2693, 0.5]], "relaxed_in": "r²SCAN+U+rVV10 (U = 2.5 eV on Fe)", "starting_structure": "a guess, made by putting other elements into another crystal's structure, with its cell estimated from like compounds, by learned potentials and a fit to DFT's volumes"}, "values": {"refractive_index_at_long_wavelengths": 1.83, "electronic_permittivity": 3.34, "refractive_index_at_589_nm": 1.97, "refractive_index_at_589_nm_by_polarisation": {"across c": 1.96, "along c": 1.97}, "birefringence_at_long_wavelengths": 0.016, "birefringence_at_589_nm": 0.005, "abbe_number": null, "onset_of_direct_absorption_at_1_per_μm_eV": 2.0, "onset_above_band_gap_eV": 0.2, "onset_of_direct_absorption_at_10_per_μm_eV": 3.67, "direct_absorption_at_589_nm_per_μm": 2.5, "efficiency_of_an_ideal_solar_cell_0.5_μm_thick_by_direct_absorption_percent": 17.6}, "ground_state": {"method": "r²SCAN+U+rVV10", "program": "dft", "energy_above_hull_meV_per_atom": 0, "magnetic_order": "antiferromagnetic"}, "notes_on_the_results": {"notes": ["Every transition is moved up by 0.79 eV, which makes the least direct gap 1.93 eV, as in HSE06. The band gap in HSE06 is 1.80 eV, and without phonons nothing is absorbed between the two. The calculated cell, of 36 atoms, is nearly 8 copies of a smaller one, whose bands it folds together, so the least direct gap here may be an indirect gap of that smaller cell.", "The transition across r²SCAN+U+rVV10's least direct gap is forbidden or nearly so: its Kane energy 2|p|²/m is under 0.01 eV. The first transition at that point whose mean Kane energy is 1 eV or more lies 2.23 eV higher.", "The polarisations' onsets lie close together: their spread, from where one reaches 1 per μm to where all do, is 0.03 eV.", "Up to 9 eV, the mean ε₂, smoothed by 0.1 eV, has 5 peaks, of which the lowest in energy and the most prominent are 0.53 at 2.5 eV, 1.8 at 4.1 eV, 1.8 at 5.6 eV and 3.3 at 7.5 eV.", "Light of 589 nm lies above the direct gap, so the index there is the real part of a complex one, which we haven't tested and which can change fast with the wavelength. The mean index doesn't rise from 656 nm to 486, where it is 1.93 and 1.83, so it has no Abbe number.", "Sunlight (AM1.5G) offers 19.7 mA/cm² above the band gap of 1.80 eV, of which a film 500 nm thick on a mirror, with no reflection at its front, absorbs 12.8 by direct transitions. With only the radiative loss of a perfect absorber with that gap, a film's efficiency would be 17.6%."]}, "run_times": {"this_property": ["HSE06 single point with band energies (36 atoms, 4 k-points, bands at 3 k-points, spin-polarised): 33 s on 32 vCPUs (AMD EPYC).", "r²SCAN+U+rVV10 single point with independent-particle optics, 2 runs (36 atoms, 36 k-points, spin-polarised): 1.7 min (1 k-point for the optics, 67 empty bands) and 61 min (203 empty bands, k·p interpolation between the k-points) on 16 vCPUs (Intel Xeon).", "Together these used 17 vCPU-hours."]}}